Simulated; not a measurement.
{"material": "amorphous SiO₂/largely crystalline HfO₂ with an oxide layer of 50% Tc and 50% Yb", "family": "dipole layers between amorphous silica and largely crystalline hafnia", "design": {"dopant": "Tc", "codopant": "Yb", "share": 50}, "added_cations_1e14_per_cm2": {"Tc": 3.63, "Yb": 3.63}, "method": "Learned potentials made this structure. NEP89 quenched the two films, and PET-MAD relaxed them, and then, with every mass set to 25 u, melted the middle of the stack at 5000 K, held it at 3200 K for 4.5 ps, cooled it to 1400 K in 9 ps and then to 100 K, and relaxed it. r²SCAN in VASP at 420 eV (PAW, Γ point, dipole correction) then relaxed it for up to 12 steps, towards 0.12 eV/Å. Atoms tagged 0 stayed where the potentials put them, and those tagged 2 moved as one body. A threshold shift is the vacuum step of a blank, which is the same stack with a layer of HfO₂, less this stack's. The learned potential is poor for open 4f shells, so it melted Lu in place of Yb, and only the DFT relaxation tells the two apart. There Yb is trivalent, with its 4f electrons held in the core, so their levels are left out of the gap. In trials with Tc alone, no chain of bonds joined the silica to the hafnia in 8 of 11 cells. The shift of such a cell is that of two separate faces with the oxide between them, and not of a bonded gate stack. Our DFT code has no PAW file of Eu, Gd or Yb with 4f in the core, so VASP calculated these cells. The undoped ones are our DFT code's.", "check_against_measurements": "This method missed its check: for six elements, differences between mean shifts were 0.32 V off, where 0.25 was allowed and predicting no change gives 0.44. That supports a large change's direction, and not its size. The other quantities are unchecked. No measured shift was compared for Tc. No measured shift was compared for Yb.", "limits": "There is no silicon channel, gate metal or fixed charge, and the layer was put at the interface by hand. The potentials have no explicit long-range electrostatics. PET-MAD's energies favour large dipoles more than r²SCAN's do, so it probably exaggerates differences between layers. The slab's free faces can set its gap. The melt's height is fixed by an assumed volume for each oxide, which the added thickness mostly repeats.", "note": "This is one small glass. Its step scatters from glass to glass by 0.6 to 1.2 V, depending on the layer, so only the mean of many is a prediction. A state's shares are of its weight inside VASP's PAW spheres, and another division would give other shares.", "zero_of_the_shifts": "The blank only adds HfO₂ to HfO₂, which should shift nothing, yet its vacuum step lies 0.26 ± 0.05 V from that of the stack with no layer, for an unknown cause. So the zero of these shifts is unsure by about that much, and those from the blank were mostly more negative than the measured ones.", "r2SCAN": {"vacuum_step_hafnia_less_silica_eV": -1.884, "slab_gap_eV": 1.203, "highest_filled_state_shares": {"O": 0.91, "Si": 0.0, "Hf": 0.08, "Yb": 0.02, "Tc": 0.0}, "lowest_empty_state_shares": {"O": 0.34, "Si": 0.0, "Hf": 0.05, "Yb": 0.0, "Tc": 0.62}, "threshold_shift_V": 0.313, "largest_force_left_eV_per_angstrom": 0.642, "dopants": {"Tc": {"effective_coordination_number": 4.12, "oxygen_bond_angstrom": 1.741, "share_of_its_oxygens_on_Si": 0.0, "share_of_its_oxygens_on_Hf": 0.44}, "Yb": {"effective_coordination_number": 5.19, "oxygen_bond_angstrom": 2.198, "share_of_its_oxygens_on_Si": 0.26, "share_of_its_oxygens_on_Hf": 0.47}}, "Si_O_Si_bridges": 46, "oxygens_on_one_Si": 4, "O_O_bonds": 0}, "structure_from_the_learned_potentials": {"cell_angstrom": [10.5, 10.5, 31.0], "elements": "O Si Si O O Si Si O O Si O O O O O O Si Si O O O O O Si O O O O O Si O O Si Si Si O O O O O Si O Si O O Si O Si O O O O O O Si Si Si O Si O Si O O O O O Si Si Si O O O O O O O Hf O O Hf Hf O Hf O Hf O O Hf O O O Hf O O Hf O Hf O O Hf O O O O Hf O O O Hf Hf O O O Hf O Hf O Hf O O O Hf O Hf O Hf O O O Hf O O Hf O O Hf O Hf O O O Hf O O Yb O O O Tc O O O O O Yb O Tc Yb O Tc Tc O O O O O O O O Yb O O", "tags": "0111011010010010000011001111000001011000110100110100011000110100110110001221211212112121121222211112112222122112222121112112211212111221221121221111111111111111111111111111", "positions_angstrom": [[3.617, 1.126, 7.557], [0.059, 1.309, 11.897], [7.843, 1.021, 11.954], [7.859, 0.909, 10.32], [2.63, 7.328, 5.73], [7.372, 6.333, 11.686], [2.83, 1.45, 11.585], [6.095, 4.151, 5.967], [7.39, 6.299, 13.312], [1.507, 3.139, 6.353], [9.418, 0.23, 6.184], [2.048, 8.445, 10.129], [2.141, 4.634, 6.114], [0.182, 6.115, 6.176], [5.948, 3.055, 10.415], [10.441, 2.784, 6.021], [6.279, 2.517, 6.158], [1.749, 6.162, 6.506], [7.219, 9.412, 7.036], [8.988, 1.961, 8.107], [2.853, 10.369, 11.929], [9.145, 1.968, 12.352], [2.459, 2.173, 5.456], [8.832, 9.543, 7.137], [2.013, 7.599, 15.421], [4.363, 8.39, 11.265], [8.214, 7.576, 10.94], [1.987, 7.967, 12.635], [9.32, 8.074, 6.74], [2.61, 7.685, 8.826], [4.846, 8.746, 6.497], [6.202, 2.205, 7.756], [6.778, 5.261, 6.958], [9.401, 9.7, 13.515], [9.443, 6.507, 7.112], [10.452, 1.107, 10.276], [6.508, 1.669, 12.514], [1.699, 2.822, 7.948], [9.465, 6.393, 8.744], [7.808, 2.2, 5.706], [0.563, 7.185, 12.7], [5.912, 6.381, 10.977], [3.26, 8.761, 6.274], [0.191, 6.725, 11.168], [5.09, 1.649, 5.441], [9.194, 1.832, 6.482], [2.843, 1.55, 9.98], [2.811, 8.819, 11.518], [9.324, 9.931, 8.635], [8.445, 5.23, 11.036], [3.969, 6.852, 9.139], [2.619, 8.9, 7.751], [6.53, 4.688, 8.457], [0.152, 10.412, 12.728], [5.544, 2.883, 12.004], [3.077, 2.262, 8.584], [6.088, 8.315, 7.403], [6.265, 6.781, 6.913], [9.306, 6.486, 10.353], [1.442, 2.091, 12.158], [3.602, 1.123, 5.926], [4.039, 2.286, 12.172], [8.343, 5.433, 6.613], [1.749, 6.509, 8.114], [8.077, 10.056, 12.619], [9.158, 10.196, 15.01], [5.746, 3.326, 8.834], [9.149, 0.885, 9.336], [5.113, 7.494, 10.128], [5.972, 8.356, 9.036], [3.092, 10.142, 5.423], [4.138, 3.494, 8.684], [2.195, 1.242, 15.29], [0.415, 7.884, 23.553], [0.464, 9.635, 25.508], [6.867, 9.759, 21.986], [1.83, 9.633, 24.033], [4.364, 9.428, 21.376], [9.504, 9.647, 21.721], [7.078, 2.626, 24.052], [0.327, 8.038, 21.427], [5.667, 0.881, 23.563], [8.036, 9.744, 20.312], [4.147, 5.855, 21.536], [9.67, 4.378, 25.144], [0.349, 5.369, 16.229], [8.522, 9.631, 25.573], [10.424, 4.601, 21.521], [1.044, 4.67, 19.828], [8.19, 4.376, 23.765], [8.388, 9.55, 17.932], [7.078, 6.128, 24.051], [3.265, 9.631, 25.568], [8.524, 6.131, 25.573], [1.829, 2.632, 24.03], [4.258, 2.497, 21.77], [5.221, 7.671, 21.273], [9.288, 0.853, 19.918], [9.428, 6.332, 18.252], [7.082, 9.628, 24.047], [1.514, 6.105, 21.93], [9.471, 6.389, 21.584], [5.708, 2.627, 25.524], [5.663, 4.376, 23.565], [1.828, 6.133, 24.033], [2.944, 7.884, 23.749], [1.747, 2.592, 21.883], [8.193, 7.878, 23.76], [9.668, 7.88, 25.143], [5.482, 4.214, 21.362], [6.788, 8.048, 20.053], [5.664, 7.872, 23.565], [8.523, 2.626, 25.577], [9.67, 0.88, 25.142], [5.709, 6.125, 25.524], [6.86, 3.693, 17.366], [0.413, 4.382, 23.552], [5.359, 0.621, 21.465], [1.49, 9.736, 21.901], [6.732, 0.827, 19.976], [0.466, 2.633, 25.509], [5.078, 6.325, 17.619], [6.736, 5.915, 21.625], [4.412, 4.381, 25.145], [5.708, 9.629, 25.514], [2.591, 6.086, 20.128], [6.329, 3.592, 19.574], [2.947, 0.881, 23.747], [6.875, 2.716, 21.934], [4.412, 7.88, 25.145], [2.762, 5.967, 17.481], [9.644, 2.663, 21.645], [0.203, 0.844, 21.44], [2.943, 4.385, 23.749], [0.464, 6.131, 25.51], [8.045, 6.39, 20.011], [0.418, 0.886, 23.551], [4.413, 0.88, 25.144], [4.296, 7.085, 19.407], [1.443, 1.589, 19.771], [8.195, 0.879, 23.757], [8.076, 2.516, 20.216], [3.266, 2.632, 25.56], [3.266, 6.134, 25.565], [9.057, 6.061, 14.693], [9.827, 8.095, 13.4], [1.545, 3.156, 17.307], [6.858, 5.863, 18.385], [2.902, 2.405, 20.372], [8.714, 2.852, 18.101], [8.829, 7.629, 16.148], [3.936, 1.128, 19.801], [0.506, 5.948, 13.732], [6.785, 1.963, 16.533], [5.805, 5.287, 14.694], [8.896, 4.467, 20.056], [1.996, 5.996, 15.876], [10.254, 4.347, 18.177], [5.122, 4.514, 16.753], [0.999, 1.842, 16.298], [9.475, 8.102, 17.704], [3.061, 5.118, 14.888], [5.662, 4.154, 12.937], [3.494, 3.914, 19.73], [10.097, 2.391, 15.461], [0.338, 0.651, 17.33], [1.532, 7.674, 19.9], [9.309, 8.147, 19.727], [5.364, 7.045, 15.89], [8.536, 0.9, 16.613], [7.677, 4.747, 15.753], [0.545, 8.545, 17.461]]}, "structure_after_r2SCAN": {"cell_angstrom": [10.5, 10.5, 31.0], "elements": "O Si Si O O Si Si O O Si O O O O O O Si Si O O O O O Si O O O O O Si O O Si Si Si O O O O O Si O Si O O Si O Si O O O O O O Si Si Si O Si O Si O O O O O Si Si Si O O O O O O O Hf O O Hf Hf O Hf O Hf O O Hf O O O Hf O O Hf O Hf O O Hf O O O O Hf O O O Hf Hf O O O Hf O Hf O Hf O O O Hf O Hf O Hf O O O Hf O O Hf O O Hf O Hf O O O Hf O O Yb O O O Tc O O O O O Yb O Tc Yb O Tc Tc O O O O O O O O Yb O O", "tags": "0111011010010010000011001111000001011000110100110100011000110100110110001221211212112121121222211112112222122112222121112112211212111221221121221111111111111111111111111111", "positions_angstrom": [[3.617, 1.126, 7.557], [0.075, 1.248, 11.86], [7.851, 0.9, 11.94], [7.874, 0.858, 10.313], [2.63, 7.328, 5.73], [7.446, 6.3, 11.613], [2.855, 1.465, 11.591], [6.095, 4.151, 5.967], [7.502, 6.254, 13.235], [1.507, 3.139, 6.353], [9.418, 0.23, 6.184], [2.108, 8.491, 10.13], [2.141, 4.634, 6.114], [0.182, 6.115, 6.176], [5.985, 2.961, 10.381], [10.441, 2.784, 6.021], [6.279, 2.517, 6.158], [1.749, 6.162, 6.506], [7.219, 9.412, 7.036], [8.988, 1.961, 8.107], [2.959, 10.388, 11.937], [9.148, 1.843, 12.385], [2.459, 2.173, 5.456], [8.832, 9.543, 7.137], [2.349, 7.471, 15.219], [4.437, 8.361, 11.27], [8.316, 7.54, 10.913], [2.113, 7.965, 12.601], [9.32, 8.074, 6.74], [2.61, 7.685, 8.826], [4.846, 8.746, 6.497], [6.202, 2.205, 7.756], [6.778, 5.261, 6.958], [9.479, 9.523, 13.371], [9.443, 6.507, 7.112], [10.461, 1.152, 10.241], [6.495, 1.53, 12.482], [1.699, 2.822, 7.948], [9.465, 6.393, 8.744], [7.808, 2.2, 5.706], [0.75, 7.106, 12.583], [5.984, 6.354, 10.923], [3.26, 8.761, 6.274], [0.335, 6.644, 11.072], [5.09, 1.649, 5.441], [9.194, 1.832, 6.482], [2.846, 1.565, 9.991], [2.906, 8.852, 11.498], [9.324, 9.931, 8.635], [8.546, 5.189, 11.023], [3.969, 6.852, 9.139], [2.619, 8.9, 7.751], [6.53, 4.688, 8.457], [0.189, 10.281, 12.567], [5.594, 2.787, 11.954], [3.077, 2.262, 8.584], [6.088, 8.315, 7.403], [6.265, 6.781, 6.913], [9.406, 6.446, 10.334], [1.442, 2.039, 12.185], [3.602, 1.123, 5.926], [4.052, 2.33, 12.172], [8.343, 5.433, 6.613], [1.749, 6.509, 8.114], [8.11, 9.914, 12.562], [9.312, 9.982, 14.887], [5.746, 3.326, 8.834], [9.155, 0.885, 9.32], [5.14, 7.469, 10.107], [5.972, 8.356, 9.036], [3.092, 10.142, 5.423], [4.138, 3.494, 8.684], [2.476, 1.123, 14.891], [0.816, 7.678, 23.157], [0.865, 9.429, 25.111], [7.285, 9.638, 21.622], [2.231, 9.427, 23.636], [4.781, 9.249, 21.068], [9.886, 9.453, 21.334], [7.48, 2.42, 23.655], [0.675, 7.84, 21.049], [6.068, 0.675, 23.166], [8.392, 9.554, 19.949], [4.5, 5.566, 21.093], [10.071, 4.171, 24.747], [0.619, 5.232, 15.964], [8.923, 9.425, 25.177], [10.756, 4.417, 21.156], [1.328, 4.485, 19.455], [8.591, 4.17, 23.368], [8.628, 9.35, 17.652], [7.479, 5.921, 23.655], [3.666, 9.425, 25.171], [8.925, 5.924, 25.177], [2.23, 2.426, 23.634], [4.642, 2.296, 21.358], [5.538, 7.456, 20.932], [9.652, 0.655, 19.542], [9.703, 6.147, 17.941], [7.483, 9.422, 23.65], [1.884, 5.9, 21.542], [9.832, 6.206, 21.236], [6.109, 2.42, 25.127], [6.064, 4.17, 23.168], [2.229, 5.927, 23.636], [3.346, 7.678, 23.352], [2.167, 2.346, 21.492], [8.594, 7.672, 23.363], [10.07, 7.673, 24.746], [5.856, 4.016, 21.043], [7.117, 7.861, 19.783], [6.065, 7.666, 23.168], [8.924, 2.42, 25.18], [10.072, 0.674, 24.746], [6.11, 5.919, 25.127], [7.082, 3.526, 17.108], [0.814, 4.176, 23.155], [5.768, 0.438, 21.098], [1.862, 9.531, 21.497], [7.102, 0.641, 19.585], [0.867, 2.426, 25.112], [5.348, 6.217, 17.402], [7.085, 5.726, 21.315], [4.813, 4.174, 24.749], [6.109, 9.423, 25.118], [2.88, 5.868, 19.736], [6.655, 3.402, 19.262], [3.348, 0.675, 23.35], [7.258, 2.487, 21.567], [4.813, 7.674, 24.749], [3.023, 5.768, 17.232], [10.052, 2.458, 21.243], [0.574, 0.625, 21.063], [3.344, 4.179, 23.353], [0.866, 5.924, 25.113], [8.367, 6.202, 19.712], [0.819, 0.68, 23.155], [4.814, 0.673, 24.747], [4.548, 7.002, 19.125], [1.81, 1.37, 19.363], [8.596, 0.673, 23.36], [8.443, 2.314, 19.866], [3.667, 2.426, 25.163], [3.667, 5.928, 25.168], [9.281, 5.776, 14.404], [9.949, 7.927, 13.261], [1.786, 2.974, 16.942], [7.133, 5.72, 18.137], [3.28, 2.11, 19.971], [8.989, 2.676, 17.779], [8.985, 7.389, 15.824], [4.347, 0.896, 19.394], [0.816, 5.844, 13.583], [6.981, 1.791, 16.324], [5.982, 5.23, 14.517], [9.206, 4.281, 19.739], [2.272, 5.863, 15.609], [10.546, 4.155, 17.82], [5.37, 4.413, 16.534], [1.276, 1.653, 15.922], [9.65, 7.885, 17.333], [3.35, 5.011, 14.618], [5.838, 4.09, 12.813], [3.732, 3.622, 19.265], [10.315, 2.183, 15.15], [0.658, 0.43, 16.943], [1.8, 7.431, 19.493], [9.618, 7.95, 19.378], [5.576, 6.985, 15.716], [8.755, 0.777, 16.419], [7.91, 4.569, 15.517], [0.713, 8.32, 17.059]]}, "run_times": ["melt and quench of 2 cells with the learned potential PET-MAD, 64 runs (172 atoms): 3,918 to 6,129 s each on 4 vCPUs (AMD EPYC).", "r²SCAN relaxation in VASP, 125 runs (172 atoms): 1,512 to 23,569 s each on 16 vCPUs (AMD EPYC, Intel Xeon).", "HSE06 single point in VASP, 4 runs (172 atoms): 1,584 to 2,868 s each on 16 vCPUs (AMD EPYC).", "r²SCAN relaxation in VASP, with no result as it passed its time limit, 2 runs: 24,004 s each on 16 vCPUs (AMD EPYC)."]}